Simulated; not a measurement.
{"formula": "Ti6In2N", "space_group": "I4/mmm", "property": "orbital make-up of the electronic states", "method": {"name": "r²SCAN, with Löwdin's projections of the states", "program": "our DFT code", "known_error": "In our tests on 61 crystals, our DFT code and VASP agreed within 0.05 eV on a centre and 1 point on a share nine times in ten, but another choice of orbitals often changes a share by 10 to 60% of itself, and typically moves a centre by 0.1 eV, or by 0.3 for an early metal's d and 0.7 for a metal's p."}, "notes": ["Our DFT code projects the states on free atoms' orbitals, made orthogonal by Löwdin's method, and our own script averages over energy, so counts and shares are approximate.", "A shell's centre is the mean energy of the middle 80% of its filled states, over all its element's atoms, and its marks are the means around their 10% and 90% points. Its count includes its share of the bonds, so a formally empty shell has one too.", "What a shell has below the lowest energy that is counted, as in the 2s bands of N, O and F, is left out, so its count can be short.", "Energies are from the Fermi level, and states are counted down to −12 eV, or −17 for In 5s. A shell may have gaps between its marks, so its centre is a mean and needn't be a level. Weight in a distant band can pull a mark far out, and the centre too.", "Densities of states are of both spins, and are converged to about 5%, except beside narrow peaks and in dips. Those at the Fermi level are averaged over about 0.1 eV, so beside a steep edge they take in its tail.", "The rest of the states lies in shells that aren't named, such as most elements' outer s, or in no orbital, as between the atoms. Most metals' empty p shells aren't projected on, so their neighbours' counts and shares take in part of that weight.", "These states are calculated without spin–orbit coupling, which would split In 5p.", "The remaining notes are on the crystal's structure and ground state.", "r²SCAN can give a metal moments that are too large, or that the real one lacks, and can choose the wrong order."], "structure": {"cell": {"a": 6.122, "c": 7.752}, "sites": [["Ti", "4e", 0, 0, 0.2731], ["Ti", "8h", 0.2452, 0.2452, 0], ["In", "4d", 0, 0.5, 0.25], ["N", "2a", 0, 0, 0]], "relaxed_in": "r²SCAN", "starting_structure": "a calculated one from the Alexandria database"}, "values": {"filled_shells": {"Ti 3d": {"electrons_per_atom": 2.8, "centre_eV": -1.39, "lower_mark_eV": -4.5, "upper_mark_eV": -0.3}, "In 5s": {"electrons_per_atom": 1.2, "centre_eV": -6.48, "lower_mark_eV": -7.7, "upper_mark_eV": -4.1}, "In 5p": {"electrons_per_atom": 2.7, "centre_eV": -2.44, "lower_mark_eV": -4.8, "upper_mark_eV": -1.2}, "N 2p": {"electrons_per_atom": 4.2, "centre_eV": -5.1, "lower_mark_eV": -5.8, "upper_mark_eV": -3.0}}, "states_at_the_fermi_level_per_eV_per_atom": 0.55, "mean_states_per_eV_per_atom_in_ranges_from_the_fermi_level": {"−1.5 to 0 eV": 0.9, "−0.3 to 0 eV": 0.87, "0 to 0.3 eV": 0.59, "0 to 1.5 eV": 0.93}, "shares_at_the_fermi_level_percent": {"Ti 3d": 92, "In 5p": 2, "N 2p": 1, "the rest": 5}, "states_at_the_fermi_level_per_eV_per_atom_of_its_element": {"Ti 3d": 0.76, "In 5s": 0.003, "In 5p": 0.051, "N 2p": 0.057}}, "ground_state": {"method": "r²SCAN", "program": "our DFT code", "energy_above_hull_meV_per_atom": 38, "magnetic_order": "ferromagnetic"}, "notes_on_the_results": {"notes": ["Within 1.5 eV of the Fermi level the density of states, per eV and atom and averaged over about 0.1 eV, is highest (1.37) at −0.55 eV. It stays above half of that from −0.72 to −0.08 eV. Within 1.5 eV of the Fermi level it is lowest (0.50) at −0.85 eV.", "The remaining notes are on the crystal's structure and ground state.", "The crystal's relaxation began in space group Fm-3m with 9 atoms in the primitive cell, and didn't keep that symmetry.", "The crystal lies 38 meV per atom above another structure of this formula, one built by analogy with a form of Ti₆In₂O, in space group P-3m1."]}, "run_times": {"this_property": ["Our DFT code, r²SCAN single point with density of states (18 atoms, 180 k-points, 1,089-point k-mesh for the density of states, spin-polarised): 66 s on 16 vCPUs (AMD EPYC)."]}}